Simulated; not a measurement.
{"formula": "IrSiTe", "space_group": "P2_1/c", "property": "Mössbauer parameters", "of": {"nucleus": "193Ir"}, "method": {"name": "r²SCAN", "program": "dft", "known_error": "These runs use's own PAW data, which differ from the ground state's."}, "notes": ["Spin–orbit coupling is left out, which can move the gradients at and beside Ir and Te. In our tests it moved some heavy elements' by next to nothing, and Bi's in Bi₂Se₃ by over half."], "caution": "The crystal's structure or ground state is in some doubt; see the notes after the results.", "values": {"sites": {"Ir": {"isomer_shift_mm_per_s": -0.07, "quadrupole_splitting_mm_per_s": 2.02, "Vzz_1e21_V_per_m2": 13.0, "asymmetry": 0.16, "Vzz_axis": "at 85° to its shortest bond (to Si)"}}}, "structure": {"cell": {"a": 6.358, "b": 6.289, "c": 6.363, "beta": 113.54}, "sites": [["Ir", "4e", 0.2108, 0.016, 0.2058], ["Si", "4e", 0.143, 0.1477, 0.8328], ["Te", "4e", 0.3405, 0.6191, 0.1417]], "relaxed_in": "r²SCAN", "starting_structure": "a calculated one from the Alexandria database"}, "ground_state": {"method": "r²SCAN", "program": "dft", "energy_above_hull_meV_per_atom": 0, "magnetic_order": "none"}, "notes_on_the_results": {"notes": ["The parameters are for atoms at rest. Velocities are for the γ ray of 73 keV. The splitting has the sign of eQVzz, for the ground level's tabulated quadrupole moment Q of +751 mb (Stone, IAEA, INDC(NDS)-0833, 2021).", "By Löwdin's projections in the DFT code, Ir's d orbitals hold 8.10 electrons, and dxy + dx²−y² − (dxz + dyz)/2 − dz² is +0.09, with z along the axis of Vzz. These counts move charge from anions to cations, so they compare only between sites with like neighbours, and to about 0.03 electron. A positive imbalance makes Vzz more positive, but uneven p orbitals, which aren't counted, often outweigh it.", "The isomer shift is against Ir metal, from the density at the nucleus by a straight line that is fitted to the measured shifts of 7 sites. So few sites make the known error itself unsure, and five of them are complex ions, which we calculated in salts of our own choice.", "The remaining notes are on the crystal's structure and ground state.", "Without spin–orbit coupling, a narrow gap in r²SCAN of a compound of Sb, Te, Hg or Tl can be too wide as well as too narrow."]}, "run_times": {"this_property": ["r²SCAN single point with electric field gradients (12 atoms, 180 k-points): 19 s on 4 vCPUs (Intel Xeon).", "r²SCAN single point (12 atoms, 180 k-points): 27 s on 4 vCPUs (AMD EPYC).", "Together these used 3.1 vCPU-minutes."]}}